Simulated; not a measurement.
{"formula": "YScSe3", "space_group": "R3", "property": "refractive index and optical absorption", "method": {"name": "r²SCAN+rVV10 by independent particles, moved to HSE06's gap, without excitons, local fields, phonons or spin–orbit coupling", "program": "dft", "known_error": "In our tests on 54 crystals with direct gaps over 1.2 eV, it missed the refractive index measured below the gap by 3% on average, while Abbe numbers were about a quarter too high, and absorption near the edge was often only half the measured."}, "notes": ["The onsets share the error of HSE06's gap. In our tests on 150 semiconductors to which it gave 1 to 4 eV, HSE06 missed the measured gap by 0.3 eV on average, and was up to about 1 eV too narrow in ionic ones.", "The remaining notes are on the crystal's structure and ground state.", "The gap in r²SCAN+rVV10 is typically 20 to 30% too narrow, by our tests."], "caution": "Some of these results are doubtful; see the notes after them.", "values": {"refractive_index_at_long_wavelengths": 2.63, "electronic_permittivity": 6.94, "refractive_index_at_589_nm": 2.96, "refractive_index_at_589_nm_by_polarisation": {"across c": 2.93, "along c": 3.02}, "birefringence_at_long_wavelengths": 0.004, "birefringence_at_589_nm": 0.083, "abbe_number": null, "onset_of_direct_absorption_at_1_per_μm_eV": 2.4, "onset_above_band_gap_eV": 0.21, "onset_of_direct_absorption_at_10_per_μm_eV": 2.73, "direct_absorption_at_589_nm_per_μm": 0, "efficiency_of_an_ideal_solar_cell_0.5_μm_thick_by_direct_absorption_percent": 13.1}, "structure": {"cell": {"a": 6.942, "c": 19.097}, "sites": [["Y", "3a", 0, 0, 0], ["Y", "3a", 0, 0, 0.3099], ["Sc", "3a", 0, 0, 0.4943], ["Sc", "3a", 0, 0, 0.6736], ["Se", "9b", 0.0085, 0.6883, 0.4106], ["Se", "9b", 0.017, 0.3716, 0.2466]], "relaxed_in": "r²SCAN+rVV10", "starting_structure": "a calculated one from the Alexandria database"}, "ground_state": {"method": "r²SCAN+rVV10", "program": "dft", "energy_above_hull_meV_per_atom": 38, "magnetic_order": "none"}, "notes_on_the_results": {"notes": ["Every transition is moved up by 0.59 eV, which makes the least direct gap 2.36 eV, as in HSE06. The band gap in HSE06 is 2.19 eV, and without phonons nothing is absorbed between the two.", "The transition across r²SCAN+rVV10's least direct gap, at Γ, is allowed: its Kane energy 2|p|²/m is 1.10 eV, as a mean over polarisations (0.00 across c and 3.3 along c).", "Some polarisation reaches 1 per μm at 2.36 eV, and at 2.47 eV all of them do, a spread of 0.11 eV. By axis, it is first reached at 2.47 eV across c and 2.36 eV along c.", "Up to 9 eV, the mean ε₂, smoothed by 0.1 eV, has a peak of 8.4 at 3.7 eV.", "The mean index rises by 0.4564 from 656 to 486 nm, for an Abbe number of 4.3, which doesn't count, since the crystal absorbs at or near those wavelengths.", "Sunlight (AM1.5G) offers 10.8 mA/cm² above the band gap of 2.19 eV, of which a film 500 nm thick on a mirror, with no reflection at its front, absorbs 7.6 by direct transitions. With only the radiative loss of a perfect absorber with that gap, a film's efficiency would be 13.1%.", "Spin–orbit coupling, which is left out, narrows the least direct gap by 0.14 eV, and may move the onsets by as much."]}, "run_times": {"this_property": ["HSE06 single point with band energies (10 atoms, 50 k-points, bands at 3 k-points): 59 s on 16 vCPUs (Intel Xeon).", "r²SCAN+rVV10 single point with independent-particle optics (10 atoms, 4×4×4 k-mesh, 139 bands, k·p interpolation between the k-points): 83 s on 4 vCPUs (Intel Xeon).", "r²SCAN+rVV10 single point with independent-particle optics (10 atoms, 4×4×4 k-mesh, 1 k-point for the optics, 39 empty bands): 58 s on 4 vCPUs (Intel Xeon).", "Together these used 25 vCPU-minutes."]}}